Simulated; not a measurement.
{"formula": "KSb(PO4)2", "space_group": "R-3", "property": "Mössbauer parameters", "of": {"nucleus": "121Sb"}, "method": {"name": "r²SCAN", "program": "dft", "known_error": "In our tests its isomer shifts missed 16 measured ones by 0.5 mm/s on average, and its quadrupole couplings missed 83 measured ones of various elements, three of them Sb's, by 10% in the median."}, "notes": ["The parameters are for atoms at rest. Velocities are for the γ ray of 37.13 keV. The coupling is eQVzz, for the ground level's tabulated quadrupole moment Q of −543 mb (Stone, IAEA, INDC(NDS)-0833, 2021).", "The isomer shift is against InSb, from the density at the nucleus by a straight line that is fitted to the measured shifts of 16 sites. In our tests that line put InSb itself at +0.47 mm/s, and not at zero. How well it ranks similar crystals hasn't been tested.", "Spin–orbit coupling is left out, which can move the gradients at and beside Sb. In our tests it moved some heavy elements' by next to nothing, and Bi's in Bi₂Se₃ by over half.", "The remaining notes are on the crystal's structure and ground state.", "The gap in r²SCAN is typically 20 to 30% too narrow, by our tests."], "values": {"sites": {"Sb": {"isomer_shift_mm_per_s": 9.32, "quadrupole_coupling_mm_per_s": 0.45, "Vzz_1e21_V_per_m2": -1.02, "asymmetry": 0, "Vzz_axis": "along c"}}}, "structure": {"cell": {"a": 4.784, "c": 25.423}, "sites": [["K", "3a", 0, 0, 0], ["Sb", "3b", 0, 0, 0.5], ["P", "6c", 0, 0, 0.2355], ["O", "6c", 0, 0, 0.2936], ["O", "18f", 0.017, 0.3787, 0.8792]], "relaxed_in": "r²SCAN", "starting_structure": "a calculated one from the Materials Project"}, "ground_state": {"method": "r²SCAN", "program": "dft", "energy_above_hull_meV_per_atom": 0, "magnetic_order": "none"}, "notes_on_the_results": {"notes": ["By Löwdin's projections, Sb's valence shell holds 0.92 s and 1.66 p electrons, of which the p orbital along the axis of Vzz holds 0.56 electrons, and the two across it 0.55 each on average. These counts move charge from anions to cations, so they compare only between sites with like neighbours, and to about 0.03 electron. In our tests an imbalance of under 0.2 electron followed the gradient poorly. In a few test crystals an s electron was worth about −19 mm/s of shift, and a p electron +1."]}, "run_times": {"this_property": ["r²SCAN single point with electric field gradients (12 atoms, 256 k-points): 8 s on 4 vCPUs (AMD EPYC).", "r²SCAN single point (12 atoms, 256 k-points): 12 s on 4 vCPUs (AMD EPYC).", "Together these used 80 vCPU-seconds."]}}